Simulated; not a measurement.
{"formula": "MgHgS2", "space_group": "R3m", "property": "electric field gradients and quadrupole couplings", "method": {"name": "r²SCAN", "program": "dft", "known_error": "These runs use's own PAW data, which differ from the ground state's."}, "notes": ["The gradients are for atoms at rest. Vzz is the tensor's principal value of largest size. A coupling is the size of eQVzz/h, for the isotope's tabulated quadrupole moment Q (Stone, IAEA, INDC(NDS)-0833, 2021). A site's number counts its element's sites in the structure's order.", "Spin–orbit coupling is left out, which can move the gradients at and beside Hg. In our tests it moved some heavy elements' by next to nothing, and Bi's in Bi₂Se₃ by over half.", "We haven't compared a gradient at Hg with measurement, so the known error doesn't cover it."], "caution": "The crystal's structure or ground state is in some doubt; see the notes after the results.", "values": {"sites": {"Mg": {"Vzz_1e21_V_per_m2": 0.195, "asymmetry": 0.0, "isotope": "25Mg", "quadrupole_coupling_size_MHz": 0.939, "highest_NQR_line_MHz": 0.282}, "Hg": {"Vzz_1e21_V_per_m2": -1.37, "asymmetry": 0.0, "Vzz_axis": "along c (towards a neighbouring S)", "isotope": "201Hg", "quadrupole_coupling_size_MHz": 12.8, "highest_NQR_line_MHz": 6.41}, "S1": {"Vzz_1e21_V_per_m2": 5.8, "asymmetry": 0.0, "isotope": "33S", "quadrupole_coupling_size_MHz": 9.73, "highest_NQR_line_MHz": 4.86}, "S2": {"Vzz_1e21_V_per_m2": -4.86, "asymmetry": 0.0, "isotope": "33S", "quadrupole_coupling_size_MHz": 8.16, "highest_NQR_line_MHz": 4.08}}}, "structure": {"cell": {"a": 4.107, "c": 19.958}, "sites": [["Mg", "3a", 0, 0, 0], ["Hg", "3a", 0, 0, 0.4967], ["S", "3a", 0, 0, 0.3685], ["S", "3a", 0, 0, 0.8772]], "relaxed_in": "r²SCAN", "starting_structure": "a calculated one from the Alexandria database"}, "ground_state": {"method": "r²SCAN", "program": "dft", "energy_above_hull_meV_per_atom": 40, "magnetic_order": "none"}, "notes_on_the_results": {"notes": ["The remaining notes are on the crystal's structure and ground state.", "Another structure of this formula, one from Alexandria in space group Pna2_1, lies 5 meV per atom below the crystal.", "Without spin–orbit coupling, a narrow gap in r²SCAN of a compound of Sb, Te, Hg or Tl can be too wide as well as too narrow."]}, "run_times": {"this_property": ["r²SCAN single point with electric field gradients (4 atoms, 500 k-points): 19 s on 4 vCPUs (Intel Xeon)."]}}